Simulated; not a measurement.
{"formula": "In3Sn2", "space_group": "Immm", "property": "electric field gradients and quadrupole couplings", "method": {"name": "r²SCAN", "program": "dft", "known_error": "In our tests on 74 crystals, 83 quadrupole couplings of various elements lay typically 10% from the measured ones, and within 25% four times in five, though small ones can be far off."}, "notes": ["The gradients are for atoms at rest. Vzz is the tensor's principal value of largest size. A coupling is the size of eQVzz/h, for the isotope's tabulated quadrupole moment Q (Stone, IAEA, INDC(NDS)-0833, 2021). A site's number counts its element's sites in the structure's order.", "Spin–orbit coupling is left out, which can move the gradients at and beside In and Sn. In our tests it moved some heavy elements' by next to nothing, and Bi's in Bi₂Se₃ by over half.", "The remaining notes are on the crystal's structure and ground state.", "r²SCAN puts grey tin, the reference for Sn, about 0.1 eV per atom too far below white tin, the metal (against the real difference in Mehl et al., arXiv:2010.07168). So a metal's formation energy can be about 0.1 eV too high for each Sn atom, as our fit to measured intermetallics also finds, with a wide scatter. That changes its energy above the hull only where elemental Sn is a competing phase."], "caution": "Some of these results are doubtful; see the notes after them.", "structure": {"cell": {"a": 3.207, "b": 5.271, "c": 15.901}, "sites": [["In", "2a", 0, 0, 0], ["In", "4i", 0, 0, 0.1966], ["Sn", "4i", 0, 0, 0.3978]], "relaxed_in": "r²SCAN", "starting_structure": "a calculated one from the Alexandria database"}, "values": {"sites": {"In1": {"Vzz_1e21_V_per_m2": 4.97, "asymmetry": 0.38, "Vzz_axis": "along b", "isotope": "115In", "quadrupole_coupling_size_MHz": 92.7, "highest_NQR_line_MHz": 15.3}, "In2": {"Vzz_1e21_V_per_m2": 4.81, "asymmetry": 0.34, "Vzz_axis": "along b", "isotope": "115In", "quadrupole_coupling_size_MHz": 89.8, "highest_NQR_line_MHz": 14.8}, "Sn": {"Vzz_1e21_V_per_m2": 4.0, "asymmetry": 0.07}}}, "ground_state": {"method": "r²SCAN", "program": "dft", "energy_above_hull_meV_per_atom": 90, "magnetic_order": "none"}, "notes_on_the_results": {"notes": ["By Löwdin's projections, In1's p orbital along the axis of Vzz holds 0.51 electrons, and the two across it 0.58 each on average; In2's p orbital along the axis of Vzz holds 0.52 electrons, and the two across it 0.58 each on average. These counts move charge from anions to cations, so they compare only between sites with like neighbours, and to about 0.03 electron. So small an imbalance says little about the gradient.", "At Sn, a coarser mesh of k-points may change the gradient by up to a quarter, or by 0.04 × 10²¹ V/m² where it is small."]}, "run_times": {"this_property": ["r²SCAN single point with electric field gradients (5 atoms, 3,200 k-points): 15 s on 16 vCPUs (Intel Xeon).", "r²SCAN single point with electric field gradients (5 atoms, 1,620 k-points): 15 s on 4 vCPUs (AMD EPYC).", "r²SCAN single point (5 atoms, 675 k-points): 25 s on 4 vCPUs (Intel Xeon).", "Together these used 6.7 vCPU-minutes."]}}